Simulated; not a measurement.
{"title": "Ag dissolved in V₂N", "series": ["Ag in conducting nitrides, between the sites", "Ag in conducting nitrides, on a metal's site", "Ag in conducting nitrides, on a non-metal's site", "Guests in V₂N, between the sites", "Guests in V₂N, on the N site", "Guests in V₂N, on the V site"], "method": "Plane-wave PAW DFT in our DFT code, in a neutral periodic cell of the ideal crystal, of fixed size, at 0 K, with no zero-point energy or spin–orbit coupling. The learned potential PET-MAD-S 1.6 proposed starting structures, and gives none of the values. r²SCAN relaxed them with quicker settings: a 2×2×2 k-mesh, a smearing of 0.2 eV, coarser grids, larger cores for a host's late metals, and plane waves that fade out around 390 eV. r²SCAN's energies are single points at those structures, on a 6×6×6 mesh (interpolated from a coarser one) with that cutoff at 510 eV and a search for lower electronic and magnetic states, and are extrapolated from a smearing of 0.1 eV to none. PBEsol, RPBE and optB86b-vdW gave single points on the coarse mesh, with spin only where r²SCAN has moments and with those structures stretched to each one's own lattice, and take r²SCAN's correction for the mesh.", "definitions": "A solution energy is that of putting one guest atom in the crystal, and is positive where that costs energy. The guest comes from face-centred cubic Ag. A removed host atom goes to a reservoir at either of two limits. Each is where the host meets that pure element (body-centred cubic V; N₂ gas) or, if that comes first, where the other element's vacancies cost nothing. Each method has its own limits, which are named as in r²SCAN. These are outer bounds, which ignore antisites, the host's other compounds and any that the guest would form. A relaxation volume is by how much the defect would swell the crystal at a fixed shape (which the bulk modulus also assumes), from the cell's pressure. The strain energy is roughly what that swelling would take off the solution energy, and hasn't been taken off. A route's highest saddle includes the making of any vacancy, and so is its activation energy in equilibrium, along its easiest direction. Routes and sites that aren't listed aren't compared, and may be lower.", "known_errors": "These solution energies haven't been checked against measurements. Interstitials' barriers in compounds haven't been checked against measurements. In compounds, activation energies were on average 51% off the measured ones, and 9 of 10 were too high. That misses our mark for the values. In tests, a final mesh 1.6 times as dense moved 9 solution energies by 0.03 eV on average (0.9% of their size, and 0.06 eV at most). Cells of twice the size moved 15 solution energies by 0.05 eV on average (1.4% of their size, and 0.19 eV at most). VASP in our DFT code's place moved 9 solution energies by 0.01 eV on average (0.3% of their size, and 0.03 eV at most).", "host": {"name": "V₂N", "structure": "ε-Fe₂N type, a hexagonal metal with half its octahedral holes filled", "space_group": "P-31m (162)", "r²SCAN lattice constants, Å": [4.876, 4.876, 4.515], "r²SCAN bulk modulus, GPa": 287, "supercell": "108 sites, at least 10.75 Å from their images", "formation energy, eV per atom": {"r²SCAN": -1.1, "PBEsol": -1.12, "RPBE": -0.85, "optB86b-vdW": -1.1}, "r²SCAN mean Bader charges, e": {"V": 0.89, "N": -1.79}, "r²SCAN chemical potentials, in eV from the pure elements'": {"V-rich": {"V": 0.0, "N": -3.29}, "N-rich": {"V": -1.64, "N": 0.0}}}, "sites": {"on the V site": {"solution energy, eV": {"against pure V": {"r²SCAN": 4.37, "PBEsol": 4.31, "RPBE": 4.14, "optB86b-vdW": 4.24}, "V-rich": {"r²SCAN": 4.37, "PBEsol": 4.31, "RPBE": 4.14, "optB86b-vdW": 4.24}, "N-rich": {"r²SCAN": 2.73, "PBEsol": 2.62, "RPBE": 2.87, "optB86b-vdW": 2.59}}, "agreement": "r²SCAN, PBEsol, RPBE and optB86b-vdW put its value against pure V from 4.14 to 4.37 eV, a spread of 5% of r²SCAN's value.", "in r²SCAN": {"guest's nearest atoms' distances, Å": {"N": [2.19, 2.23, 2.23], "V": [2.66, 2.66, 2.67, 2.74, 2.74, 2.81, 2.81]}, "guest's Bader charge, e": -0.22, "guest's Bader volume, Å³": 15.5, "guest's moment, μB": 0.0, "relaxation volume, Å³": 6.1, "those distances in the perfect crystal, Å": {"N": [1.98, 1.98, 1.98]}, "guest's distance from the site, Å": 0.22, "largest move of a host atom, Å": 0.23, "strain energy of the fixed cell, eV": 0.03, "atoms around the guest (x y z from it, Å)": "N -0.96 1.67 1.04; N 1.68 0.10 -1.46; N -0.93 -1.41 -1.46; V 0.74 1.54 2.04; V -1.70 0.13 2.04; V 0.80 -1.39 2.14; V 2.42 -1.28 -0.24; V -0.10 -2.73 -0.24; V 2.37 1.49 -0.21; V -2.48 -1.30 -0.21; V 0.76 -1.31 -2.49; V -0.06 2.95 -0.16; V -2.52 1.52 -0.16; V 0.82 1.48 -2.53; V -1.69 0.03 -2.53; N 1.55 -2.69 0.89"}}, "on the N site": {"solution energy, eV": {"against pure N": {"r²SCAN": 8.97, "PBEsol": 9.08, "RPBE": 8.12, "optB86b-vdW": 8.83}, "V-rich": {"r²SCAN": 5.68, "PBEsol": 5.71, "RPBE": 5.58, "optB86b-vdW": 5.55}, "N-rich": {"r²SCAN": 8.97, "PBEsol": 9.08, "RPBE": 8.12, "optB86b-vdW": 8.83}}, "agreement": "r²SCAN, PBEsol, RPBE and optB86b-vdW put its value against pure N from 8.12 to 9.08 eV, a spread of 11% of r²SCAN's value.", "in r²SCAN": {"guest's nearest atoms' distances, Å": {"V": [2.27, 2.27, 2.27, 2.75, 2.75, 2.75, 2.84, 2.84, 2.84]}, "guest's Bader charge, e": -1.18, "guest's Bader volume, Å³": 18.0, "guest's moment, μB": 0.0, "relaxation volume, Å³": 15.3, "those distances in the perfect crystal, Å": {"V": [1.98, 1.98, 1.98, 1.98, 1.98, 1.98]}, "guest's distance from the site, Å": 1.1, "largest move of a host atom, Å": 0.65, "strain energy of the fixed cell, eV": 0.19, "atoms around the guest (x y z from it, Å)": "V -2.27 0.00 0.14; V 1.13 1.97 0.14; V 1.13 -1.97 0.14; V 1.65 0.00 2.21; V -0.82 -1.43 2.21; V -0.82 1.43 2.21; V 1.67 0.00 -2.29; V -0.84 -1.45 -2.30; V -0.84 1.45 -2.30; N 2.50 -1.44 -1.18; N 2.49 1.44 -1.18; N 0.00 -2.88 -1.18; N -2.50 -1.44 -1.18; N 0.00 2.88 -1.18; N -2.50 1.44 -1.18; V 3.21 0.00 -0.02; V -1.60 -2.78 -0.02; V -1.60 2.78 -0.02; N 0.00 0.00 -3.38", "each Wyckoff site's energy over the lowest, with the quicker settings, eV": [["1a", 0.0], ["2d", 0.22]]}}, "added, as an interstitial": {"solution energy, eV": {"r²SCAN": 6.92, "PBEsol": 6.93, "RPBE": 6.72, "optB86b-vdW": 6.69}, "agreement": "r²SCAN, PBEsol, RPBE and optB86b-vdW put it from 6.69 to 6.93 eV, a spread of 3% of r²SCAN's value.", "in r²SCAN": {"form": "The guest lies off the sites, 0.94 Å from the nearest. Empty or shared sites: N (0.9 Å from the guest), V (1.6 Å from the guest), V (1.6 Å from the guest), V (1.6 Å from the guest). An atom of V (2.3 Å from the guest) lies off the sites, 1.94 Å from an atom of N. An atom of V (2.3 Å from the guest) lies off the sites, 1.94 Å from an atom of N. An atom of V (2.3 Å from the guest) lies off the sites, 1.94 Å from an atom of N. An atom of N (3.1 Å from the guest) lies off the sites, 1.95 Å from an atom of V.", "guest's nearest atoms' distances, Å": {"V": [2.3, 2.3, 2.3, 2.66, 2.66, 2.66, 2.92, 2.92, 2.92]}, "guest's Bader charge, e": -1.1, "guest's Bader volume, Å³": 18.1, "guest's moment, μB": 0.0, "relaxation volume, Å³": 21.3, "atoms around the guest (x y z from it, Å)": "V -1.35 1.80 -0.47; V -0.88 -2.07 -0.47; V 2.24 0.27 -0.47; V -1.67 0.02 2.07; V 0.86 1.44 2.07; V 0.82 -1.46 2.07; V -1.62 -0.01 -2.42; V 0.80 1.41 -2.42; V 0.82 -1.40 -2.42; N 0.00 0.00 3.06; N -2.54 1.43 1.01; N 2.51 1.49 1.01; N 0.04 -2.91 1.01; N -2.50 -1.44 -1.35; N 0.00 2.89 -1.35; N 2.50 -1.44 -1.35; V -3.27 -0.02 -0.20; V 1.62 2.84 -0.20; V 1.65 -2.82 -0.20", "strain energy of the fixed cell, eV": 0.37}}}, "compared": {"V-rich": {"lowest of these sites": {"r²SCAN": "V site", "PBEsol": "V site", "RPBE": "V site", "optB86b-vdW": "V site"}, "each route's highest saddle over the guest on its lowest site, eV": {"as an interstitial": {"r²SCAN": 4.25, "PBEsol": 4.2, "RPBE": 4.21, "optB86b-vdW": 4.02}, "by V vacancies": {"r²SCAN": 5.07, "PBEsol": 5.3, "RPBE": 4.73, "optB86b-vdW": 5.06}}, "lowest of these routes": {"r²SCAN": "as an interstitial", "PBEsol": "as an interstitial", "RPBE": "as an interstitial", "optB86b-vdW": "as an interstitial"}}, "N-rich": {"lowest of these sites": {"r²SCAN": "V site", "PBEsol": "V site", "RPBE": "V site", "optB86b-vdW": "V site"}, "each route's highest saddle over the guest on its lowest site, eV": {"as an interstitial": {"r²SCAN": 5.9, "PBEsol": 5.88, "RPBE": 5.48, "optB86b-vdW": 5.66}, "by V vacancies": {"r²SCAN": 3.42, "PBEsol": 3.61, "RPBE": 3.46, "optB86b-vdW": 3.42}}, "lowest of these routes": {"r²SCAN": "by V vacancies", "PBEsol": "by V vacancies", "RPBE": "by V vacancies", "optB86b-vdW": "by V vacancies"}}}, "run_times": ["r²SCAN relaxation of the perfect supercell, in our DFT code (108 atoms): 55 s on 16 vCPUs (AMD EPYC).", "r²SCAN single points at the full cutoff, on the fine mesh with a search for lower electronic states, and on the coarse mesh, in our DFT code (108 atoms): 657 s on 16 vCPUs (AMD EPYC).", "single points in PBEsol, RPBE, optB86b-vdW, in our DFT code (108 atoms): 103 s on 8 vCPUs (AMD EPYC).", "relaxations of a reference crystal or molecule in each functional, in our DFT code, 8 runs (1 to 9 atoms): 8 to 49 s each on 8 vCPUs (AMD EPYC).", "a search for single sites' forms with the learned potential PET-MAD-S 1.6, which only proposes structures, 2 runs (108 atoms): 106 to 353 s each on 4 vCPUs (AMD EPYC).", "r²SCAN relaxations of one site, in our DFT code, 2 runs (108 atoms): 81 to 320 s each on 8 vCPUs (AMD EPYC).", "r²SCAN single points at the full cutoff, on the fine mesh with a search for lower electronic states, and on the coarse mesh, in our DFT code, 7 runs (108 to 109 atoms): 38 to 69 s each on one H100.", "single points in PBEsol, RPBE, optB86b-vdW, in our DFT code, 3 runs (108 to 109 atoms): 11 to 64 s each on one H100.", "a search for forms and paths with the learned potential PET-MAD-S 1.6, which only proposes structures (109 atoms): 2,324 s on 8 vCPUs (AMD EPYC).", "a stretch of the search for the lowest path, which is many r²SCAN relaxations and elastic bands, in our DFT code (109 atoms): 668 s on one H100.", "single points in HSE06, in our DFT code (109 atoms): 53 s on one H100."]}